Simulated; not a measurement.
{"fragment": "Pt(cyclo[C(CH2)CHCHCHCH])", "formula": "PtC6H6", "face": "PtSi(011)", "about": "Part of a network of reactions for the thermal atomic layer deposition of PtSi on itself. The slab was cut from the crystal at rev-vdW-DF2's lattice (a = 5.657, b = 3.626, c = 5.967 Å), and is 8.2 Å thick, with its lowest 50% of atoms held and Si outermost. In rev-vdW-DF2 it had the lowest surface energy of 37 endings of 9 low-index faces that aren't polar, each in its smallest cell, at chemical potentials midway between those of the film's equilibria with its two neighbouring solids. In rev-vdW-DF2's tests of this slab with Cl, CO and an adatom, a finer k-mesh than the energies' moved an energy of adsorption by up to 0.02 eV (1.4%), and more held layers by 0.11 eV (9.7%), where the percentages are of those energies' mean size.", "method": "Plane-wave PAW DFT. rev-vdW-DF2 made the structures and vibrations, from starts that learned potentials proposed, and r²SCAN+rVV10, optB88-vdW and RPBE are single points on those structures. optB88-vdW is close kin to rev-vdW-DF2, so their agreement shows little, and RPBE has no dispersion, so it binds large fragments too weakly. A star marks what is adsorbed. Each fragment is alone in its cell on a clean face, where a film that grows is crowded and rough. Energies are electronic, with no zero-point energy unless they say so. The slab is Pt48Si48, with its lowest 48 atoms held, in a cell of 1.58 nm² by 25 Å, with a dipole correction. Its k-mesh is 2×2 shifted for structures and 2×2 shifted for energies, which are extrapolated from a Gaussian smearing of 0.2 eV. Each energy had a search for lower electronic states. rev-vdW-DF2's also tested for a magnet, and the other methods have spin only where it found one. Free molecules and solids were relaxed in rev-vdW-DF2 too, in cells and meshes of their own, and each method has one cutoff for them and the slab. Atoms count as bonded within 1.22 times the sum of their covalent radii plus 0.1 Å, and hollows of different stacking aren't told apart. Wavenumbers are with the slab held still, so by the reduced mass the stretch of a bond to one of its atoms is too low, by up to about half where that atom is much the lighter.", "search": "The learned potential PET-MAD relaxed 112 starts, which were made by docking it at random sites. It then tried 96 changes to the lowest. Another learned potential relaxed 144 more starts. DFT relaxed 5 of the proposed structures.", "known_errors": ["Against 9 binding energies of H, O and small molecules on Ru, Rh and Ir, derived from measurements, the mean absolute error was 0.33 eV (29% of the mean size) in rev-vdW-DF2, 0.49 (43%) in r²SCAN+rVV10, 0.33 (29%) in optB88-vdW and 0.29 (25%) in RPBE. In rev-vdW-DF2, all of them were too strong. RPBE's error is mostly that of NH₃ and two alkanes, which it binds too weakly or not at all. In rev-vdW-DF2, 7 differences between them of over 0.2 eV (0.61 on average) were 25% off, and 100% had the right sign. So rev-vdW-DF2 missed our pass mark (0.2 eV and 25%, with differences under 50% off and 85% right in sign). Trends between faces are barely tested. No measured case had a halogen, a precursor or a large ligand, or was on Mo or a compound.", "In all 26 whole reactions that were checked against tabulated enthalpies (of metal halides, carbonyls and RuO₄), all four methods put the way from the gaseous precursor to the film too far uphill, by a mean 1.6 to 1.9 eV a molecule (47% to 57% of the mean size). Their spread doesn't show this error, and how it's shared among the steps is unknown.", "A random 75 early fragments were searched again, about three times as hard and from another seed. In rev-vdW-DF2 that found a state over 0.1 eV lower (3% of a mean formation energy) in 6 of them, by at most 0.8 eV. The larger ones among them had had about 50 to 65 starts on PET-MAD, where later ones have 112."], "formation_energy_eV": {"reaction": "Pt(solid) + 6 CH4(g) → Pt(cyclo[C(CH2)CHCHCHCH])* + 9 H2(g)", "rev-vdW-DF2": 5.04, "r²SCAN+rVV10": 5.52, "optB88-vdW": 5.06, "RPBE": 6.71, "range": "1.67 eV, 30% of their mean size (0.48 eV without RPBE)", "signs": "agree"}, "in_rev-vdW-DF2": {"bonded": "Pt to 4 Pt and 2 Si; C to 1 Si (×2)", "bonds_to_the_slab_Å": {"Pt1–Si(s)": [2.3, 2.5], "Pt1–Pt(s)": [2.81, 2.91, 2.95, 2.97], "C2–Si(s)": [1.95], "C6–Si(s)": [2.02]}, "own_bonds_Å": {"C2–C5": 1.48, "C5–C6": 1.49, "C6–C8": 1.47, "Pt1–C10": 2.4, "C8–C10": 1.39, "Pt1–C12": 2.31, "C5–C12": 1.41, "C10–C12": 1.46}, "bader_charge_e": -1.54, "bader_charges_e": {"Pt1": -0.57, "C2": -0.57, "C5": -0.02, "C6": -0.5, "C8": -0.05, "C10": -0.07, "C12": -0.08}, "work_function_eV": {"clean": 5.07, "with_it": 4.46}, "d_band_centre_of_the_bonded_atoms_when_clean_eV": -3.4, "largest_move_of_a_slab_atom_Å": 0.22, "poses_and_their_eV_above_it_on_the_structures_mesh": [["Pt to 4 Pt and 2 Si; C to 1 Si (×2)", 0.0], ["Pt to 2 Pt and 2 Si; C to 1 Si (×2)", 0.1], ["Pt to 4 Pt and 2 Si; C to 1 Si", 0.41], ["Pt to 2 Pt and 2 Si; C to 1 Si", 0.58]], "structure_Å": "Pt1 0.00 0.00 0.59; C2 -3.73 -1.23 1.83; H3 -3.37 -2.19 2.20; H4 -4.70 -1.00 2.30; C5 -2.73 -0.16 2.05; C6 -2.96 1.31 1.96; H7 -3.91 1.70 2.36; C8 -1.70 1.92 2.43; H9 -1.56 2.99 2.57; C10 -0.76 0.93 2.66; H11 0.21 1.08 3.13; C12 -1.38 -0.37 2.40; H13 -1.01 -1.33 2.76; Si(s) 0.04 -0.06 -1.91; Pt(s) 2.03 1.20 -1.18; Pt(s) -2.32 -0.24 -1.26; Pt(s) -0.16 -2.44 -1.00; Pt(s) -0.79 2.19 -0.98; Si(s) 1.90 -1.21 0.14; Si(s) -4.17 -1.43 -0.06; Si(s) -3.03 1.79 0.00"}, "run_times": ["a search for a fragment's poses with the learned potential PET-MAD (109 atoms): 1,222 s on 16 vCPUs (Intel Xeon).", "relaxations with a learned potential, and not DFT (109 atoms): 12 s on one shared H100.", "rev-vdW-DF2 relaxation of a slab, 6 runs (96 to 109 atoms): 43 to 772 s each on 16 vCPUs (AMD EPYC, Intel Xeon).", "rev-vdW-DF2 single point on a slab, with a search for lower electronic states, 3 runs (96 to 109 atoms): 25 to 963 s each on 16 vCPUs (AMD EPYC, Intel Xeon).", "r²SCAN+rVV10 single point on a slab, with a search for lower electronic states, 2 runs (96 to 109 atoms): 137 to 196 s each on 16 vCPUs (AMD EPYC).", "optB88-vdW single point on a slab, with a search for lower electronic states, 2 runs (96 to 109 atoms): 39 to 42 s each on 16 vCPUs (AMD EPYC).", "RPBE single point on a slab, with a search for lower electronic states, 2 runs (96 to 109 atoms): 25 to 36 s each on 16 vCPUs (AMD EPYC).", "rev-vdW-DF2 force constants of an adsorbate by finite differences in the DFT code, 3 runs (109 atoms): 632 to 959 s each on 16 vCPUs (AMD EPYC)."]}